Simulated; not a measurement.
{"what": "The passage of one Re atom through monolayer 1H-MoTe₂ with no defect.", "series": ["Metals through monolayer 1H-MoTe₂ with no defect (the metal changes)", "Re through openings in monolayer 1H-MoTe₂ (the opening changes)", "Re through sheets with no defect (the sheet changes)"], "method": "Plane-wave PAW DFT in our DFT code, with a smooth cutoff about 450 eV, Gaussian smearing of 0.01 eV, a dipole correction and a search for lower electronic states at each minimum and top. Structures, and every value that names no other method, are from r²SCAN+rVV10 on Γ alone, at its own lattice constant. The values of HSE06+rVV10, rev-vdW-DF2, RPBE are single points at those structures, and not their own minima or saddles. HSE06's rVV10 has our DFT code's own fitted damping. RPBE has no dispersion. Each value under energies includes the change that r²SCAN+rVV10 gave on a Γ-centred 3×3 k-mesh. The periodic cell is neutral, with one guest, and the sheet free-standing, with no substrate, metal film or field. Energies are static, with no zero-point or thermal terms, and with collinear spin and no spin–orbit coupling.", "search": "The learned potential PET-MAD-S 1.6 proposed the structures: it dropped the atom on up to ten spots of each face (or of one, where they're alike) and put it at 16 random places in the sheet, all within 2.6 Å of the cell's middle, and relaxed 10 ways through, of which 1 had its minima relaxed in DFT. The minima and tops given here were then relaxed in r²SCAN+rVV10, with every atom free and the cell fixed, the tops by a climbing elastic band. The atom was also dropped on any of the usual sites that those lacked in r²SCAN+rVV10 itself. The path is the lowest over all those hops, which may be joined through copies by symmetry. Hops that looked far lower than the highest weren't climbed. No path was tried on which the atom stays behind in place of one of the sheet's, so a lower route may exist. The landings and the path were chosen on the coarser k-mesh. In choosing the deepest minimum, one more within 0.15 eV of the lowest was also compared on the finer one.", "lab_check": "The barriers are unchecked, as we found no measured one for a metal's passage through a known opening. Against related measurements, mostly on supported sheets or bulk crystals, r²SCAN+rVV10 missed two of our marks. Taking a top under the free atom's energy plus 0.3 eV as passable, it gave 4 of 5 reported outcomes (3 of them inferred with DFT's help), but not the only one that was blocked, Au at bilayer silica. For K on graphene it gave a binding 46% (0.46 eV) stronger, and a height just over 7% lower, than those on graphite, against marks of 25% and 7%. It met our marks on 6 bond lengths in graphene's holes (1.2% off on average; 4 are EXAFS fits of N-doped carbon powders) and on adatoms' sites and magnetism (5 of 6 right, but not Co's site).", "known_errors": "The search can miss a lower path or minimum. A second one, with other random starts and twice the effort, moved 5 of 58 random cases' barriers by over 0.1 eV: one down by 0.4 eV (53%), and four up by 8 to 14%. Another learned potential led DFT to a barrier over 0.1 eV lower in 2 of 27 (by 4 to 5%), and to such a deeper minimum in 1 of 28 (by 7% of its binding). Cells about twice as large moved 10 barriers by 0.05 eV on average (1.5% of their mean, but 45% of the smallest), and their binding energies by up to 7%, though the cases that depend most on the k-mesh weren't among them. In 4 cases VASP, on the same structures, differed by up to 0.02 eV in the barrier (at most 8%) and up to 0.13 eV in the binding energy (29% of that one).", "definitions": "A minimum counts if the guest has pulled none of the sheet's atoms from its place, or else only where no other was found. A landing is the lowest such one that an atom dropped from that side relaxed into, which can lie within the sheet, or at which the proposed paths stopped at over 2.3 Å from the middle on that side, if the way from there has the same top. A barrier is the path's top over that landing, so it leaves out the energy to get away again afterwards. The binding energy is the free atom's and the empty sheet's, less that of the deepest minimum that counts, which needn't lie on the path. A height is over the sheet's middle plane, as that lies about the atom. The solid metal is hcp Re.", "empty_sheet": {"cell": "Mo21Te42", "unstrained_lattice_constant_A": 3.54, "faces_are_alike": true, "widest_straight_channel_radius_to_the_nuclei_A": 2.04, "cell_moment_muB": {"r²SCAN+rVV10": 0.0, "HSE06+rVV10": 0.0, "rev-vdW-DF2": 0.0, "RPBE": 0.0}, "highest_filled_and_lowest_empty_level_from_the_upper_vacuum_eV": {"r²SCAN+rVV10": [-5.07, -3.9], "HSE06+rVV10": [-5.31, -3.77]}}, "free_atom_moment_muB": {"r²SCAN+rVV10": 5.0, "HSE06+rVV10": 5.0, "rev-vdW-DF2": 5.0, "RPBE": 5.0}, "outcome": "A trap lies on the path, out of which the atom has to climb about 3.8 eV in r²SCAN+rVV10, more than the barrier from above. In its deepest minimum the guest has opened a bond of the sheet, and pushed one Mo 1.6 Å from its site. That minimum still counts, as each atom keeps at least half of its bonds.", "energies": {"barrier_from_above_eV": {"r²SCAN+rVV10": 0.02, "HSE06+rVV10": 0.04, "rev-vdW-DF2": 0.0, "RPBE": 0.02}, "binding_energy_eV": {"r²SCAN+rVV10": 5.08, "HSE06+rVV10": 5.43, "rev-vdW-DF2": 5.17, "RPBE": 4.0}, "top_over_the_free_atom_eV": {"r²SCAN+rVV10": -1.47, "HSE06+rVV10": -1.22, "rev-vdW-DF2": -1.53, "RPBE": -0.72}, "top_over_the_deepest_minimum_eV": {"r²SCAN+rVV10": 3.62, "HSE06+rVV10": 4.21, "rev-vdW-DF2": 3.64, "RPBE": 3.28}, "deepest_minimum_over_the_solid_metal_eV": {"r²SCAN+rVV10": 2.88}, "top_over_the_solid_metal_eV": {"r²SCAN+rVV10": 6.49}}, "agreement": {"barrier_from_above": "The 4 functionals span 0.04 eV, and agree on the sign.", "binding_energy": "The 4 functionals span 1.43 eV (28% of r²SCAN+rVV10's value), and agree on the sign.", "top_over_the_free_atom": "The 4 functionals span 0.81 eV (55% of r²SCAN+rVV10's value), and agree on the sign."}, "landing_from_above": {"height_A": 2.74, "nearest_neighbours_A": {"Te": [2.52, 2.52, 2.55], "Mo": [2.72]}, "guest_hirshfeld_moment_muB": 2.04, "guest_bader_charge_e": 0.02, "largest_move_of_a_sheet_atom_A": 0.4, "cell_moment_muB": {"r²SCAN+rVV10": 3.0, "HSE06+rVV10": 3.0, "rev-vdW-DF2": 3.0, "RPBE": 3.0}, "highest_filled_and_lowest_empty_level_from_the_upper_vacuum_eV": {"r²SCAN+rVV10": [-4.66, -3.98], "HSE06+rVV10": [-4.89, -3.76]}}, "deepest_minimum": {"height_A": 0.0, "nearest_neighbours_A": {"Mo": [2.59, 2.67, 2.84], "Te": [2.68, 2.68, 2.71, 2.71, 2.79, 2.79]}, "guest_hirshfeld_moment_muB": 0.32, "guest_bader_charge_e": 0.05, "sheet_bonds_opened": ["Mo–Te from 2.72 to 4.10 Å", "Mo–Te from 2.72 to 4.10 Å"], "sheet_bonds_made": ["Mo–Mo from 3.54 to 2.63 Å", "Mo–Te from 4.46 to 2.87 Å", "Mo–Te from 4.46 to 2.87 Å", "Mo–Mo from 3.54 to 2.61 Å"], "largest_move_of_a_sheet_atom_A": 1.62, "cell_moment_muB": {"r²SCAN+rVV10": 1.0, "HSE06+rVV10": 1.0, "rev-vdW-DF2": 1.0, "RPBE": 1.0}, "highest_filled_and_lowest_empty_level_from_the_upper_vacuum_eV": {"r²SCAN+rVV10": [-4.43, -4.12], "HSE06+rVV10": [-4.74, -4.04]}}, "top_of_the_path": {"height_A": 2.64, "nearest_neighbours_A": {"Te": [2.51, 2.54, 2.55], "Mo": [2.64]}, "guest_hirshfeld_moment_muB": 2.0, "guest_bader_charge_e": 0.01, "sheet_bonds_opened": ["Mo–Te from 2.72 to 3.32 Å"], "largest_move_of_a_sheet_atom_A": 0.59, "cell_moment_muB": {"r²SCAN+rVV10": 3.0, "HSE06+rVV10": 3.0, "rev-vdW-DF2": 3.0, "RPBE": 3.0}, "highest_filled_and_lowest_empty_level_from_the_upper_vacuum_eV": {"r²SCAN+rVV10": [-4.63, -4.0], "HSE06+rVV10": [-4.85, -3.8]}, "energy_of_bending_the_sheet_alone_eV": 1.52}, "path": {"about": "From above to below, in r²SCAN+rVV10, without the finer mesh. Energies count from the landing from above, and the images' include the smearing's entropy.", "steps": [{"minimum_eV": 0.0, "height_A": 2.74, "nearest_neighbours_A": {"Te": [2.52, 2.52, 2.55], "Mo": [2.72]}}, {"hop": "climbed", "top_eV": 0.02, "images_height_A": [2.74, 2.64, 0.94, -0.0, 0.17, 0.4, -0.0, 0.0], "images_eV": [0.0, 0.02, -1.73, -3.33, -2.8, -2.78, -3.0, -3.75], "images_cell_moment_muB": [3.0, 3.0, 1.0, 1.0, 1.0, 1.0, 1.0, 1.0], "its_dips_relaxed": [{"minimum_eV": -3.73, "height_A": -0.0, "nearest_neighbours_A": {"Mo": [2.6, 2.66, 2.84], "Te": [2.68, 2.68, 2.71, 2.71, 2.79, 2.79]}}]}, {"minimum_eV": -3.75, "height_A": 0.0, "nearest_neighbours_A": {"Mo": [2.59, 2.67, 2.84], "Te": [2.68, 2.68, 2.71, 2.71, 2.79, 2.79]}}, {"hop": "a copy of another by symmetry", "top_eV": 0.02, "images_height_A": [-0.0, 0.0, -0.4, -0.17, 0.0, -0.94, -2.64, -2.74], "images_eV": [-3.75, -3.0, -2.78, -2.8, -3.33, -1.73, 0.02, 0.0], "images_cell_moment_muB": [1.0, 1.0, 1.0, 1.0, 1.0, 1.0, 3.0, 3.0], "its_dips_relaxed": [{"minimum_eV": -3.73, "height_A": 0.0, "nearest_neighbours_A": {"Mo": [2.6, 2.66, 2.84], "Te": [2.68, 2.68, 2.71, 2.71, 2.79, 2.79]}}]}, {"minimum_eV": 0.0, "height_A": -2.74, "nearest_neighbours_A": {"Te": [2.52, 2.52, 2.55], "Mo": [2.72]}}]}, "structures": {"about": "Cartesian positions in Å, from r²SCAN+rVV10, of the guest and of 24 of the sheet's atoms about its way.", "cell": [[15.928, 3.065, 0.0], [-10.619, 12.261, 0.0], [0.0, 0.0, 18.0]], "empty": ["Mo 0.00 2.04 0.00", "Te 1.77 1.02 1.80", "Te 1.77 1.02 -1.80", "Te 0.00 4.09 1.80", "Te 0.00 4.09 -1.80", "Mo 5.31 -1.02 0.00", "Mo 3.54 2.04 0.00", "Te 5.31 1.02 1.80", "Te 5.31 1.02 -1.80", "Te -3.54 -2.04 1.80", "Te -3.54 -2.04 -1.80", "Mo 0.00 -4.09 0.00", "Te 1.77 -5.11 1.80", "Te 1.77 -5.11 -1.80", "Mo -1.77 -1.02 0.00", "Te 0.00 -2.04 1.80", "Te 0.00 -2.04 -1.80", "Mo -3.54 2.04 0.00", "Te -1.77 1.02 1.80", "Te -1.77 1.02 -1.80", "Mo 3.54 -4.09 0.00", "Mo 1.77 -1.02 0.00", "Te 3.54 -2.04 1.80", "Te 3.54 -2.04 -1.80"], "landing_from_above": ["Re 1.77 -1.16 2.90", "Mo -0.07 2.04 0.02", "Te 1.77 1.20 1.92", "Te 1.77 0.96 -1.68", "Te -0.03 4.12 1.78", "Te 0.00 4.06 -1.81", "Mo 5.39 -0.97 0.00", "Mo 3.60 2.04 0.02", "Te 5.35 1.04 1.82", "Te 5.30 1.03 -1.82", "Te -3.63 -2.04 1.76", "Te -3.54 -2.04 -1.83", "Mo -0.01 -4.13 0.06", "Te 1.77 -5.12 1.85", "Te 1.77 -5.07 -1.76", "Mo -1.85 -0.97 0.00", "Te -0.35 -2.16 1.97", "Te 0.04 -2.02 -1.66", "Mo -3.54 2.04 -0.03", "Te -1.82 1.04 1.82", "Te -1.77 1.02 -1.82", "Mo 3.56 -4.13 0.06", "Mo 1.77 -1.03 0.18", "Te 3.89 -2.16 1.97", "Te 3.50 -2.02 -1.66"], "deepest_minimum": ["Re 3.31 -0.21 0.00", "Mo -0.14 2.10 0.00", "Te 1.72 1.07 1.72", "Te 1.72 1.07 -1.72", "Te 0.02 4.12 1.80", "Te 0.02 4.12 -1.80", "Mo 5.66 -1.29 0.00", "Mo 3.44 2.45 0.00", "Te 5.17 1.01 1.68", "Te 5.17 1.01 -1.68", "Te -3.60 -2.02 1.78", "Te -3.60 -2.02 -1.78", "Mo -0.35 -4.11 0.00", "Te 1.78 -4.95 1.70", "Te 1.78 -4.95 -1.70", "Mo -1.88 -0.91 0.00", "Te -0.10 -1.99 1.77", "Te -0.10 -1.99 -1.77", "Mo -3.56 2.03 0.00", "Te -1.82 1.05 1.84", "Te -1.82 1.05 -1.84", "Mo 3.94 -4.18 0.00", "Mo 1.84 -2.64 0.00", "Te 3.74 -2.13 1.87", "Te 3.74 -2.13 -1.87"], "top_of_the_path": ["Re 1.86 -1.15 2.79", "Mo -0.07 2.04 -0.01", "Te 1.74 1.25 1.93", "Te 1.76 1.00 -1.72", "Te -0.04 4.12 1.76", "Te 0.00 4.07 -1.82", "Mo 5.40 -1.00 0.07", "Mo 3.57 2.06 0.04", "Te 5.34 1.05 1.84", "Te 5.29 1.00 -1.78", "Te -3.62 -2.03 1.74", "Te -3.55 -2.04 -1.84", "Mo -0.01 -4.12 0.04", "Te 1.76 -5.13 1.85", "Te 1.79 -5.07 -1.75", "Mo -1.83 -0.97 -0.03", "Te -0.30 -2.15 1.93", "Te 0.01 -2.03 -1.72", "Mo -3.54 2.04 -0.05", "Te -1.81 1.04 1.80", "Te -1.78 1.03 -1.85", "Mo 3.57 -4.14 0.09", "Mo 1.64 -0.96 0.16", "Te 4.00 -2.26 2.10", "Te 3.47 -2.00 -1.57"]}, "run_times": ["relaxation with r²SCAN+rVV10 in our DFT code (3 atoms): 9 s on 8 vCPUs (AMD EPYC).", "starting structures, relaxed by the learned potential PET-MAD-S 1.6 (63 atoms): 33 s on 4 vCPUs (AMD EPYC).", "r²SCAN+rVV10 relaxations in our DFT code, with searches for lower electronic states, 8 runs (63 to 64 atoms): 117 to 1,614 s each on 16 vCPUs (AMD EPYC, Intel Xeon).", "a search for resting places and paths, by the learned potential PET-MAD-S 1.6 (64 atoms): 1,012 s on 8 vCPUs (Intel Xeon).", "r²SCAN+rVV10 climbing elastic band in our DFT code, with a search for lower electronic states at its top (64 atoms): 3,345 s on 16 vCPUs (AMD EPYC).", "single points in our DFT code, with searches for lower electronic states, by r²SCAN+rVV10, rev-vdW-DF2, RPBE, 6 runs (1 to 64 atoms): 41 to 1,578 s each on 16 vCPUs (AMD EPYC, AMD EPYC 9755, Intel Xeon, Intel Xeon 6975P-C).", "HSE06+rVV10 single point in our DFT code, started from r²SCAN+rVV10's, with searches for lower electronic states, 3 runs (64 atoms): 60 to 80 s each on one H100.", "single points in our DFT code, with searches for lower electronic states, by r²SCAN+rVV10 (63 atoms): 194 s on 16 vCPUs (Intel Xeon 6975P-C).", "HSE06+rVV10 single point in our DFT code, started from r²SCAN+rVV10's, with searches for lower electronic states, 2 runs (1 to 63 atoms): 19 to 39 s each on one H200.", "r²SCAN+rVV10 relaxation of the solid metal in our DFT code (2 atoms): 11 s on 8 vCPUs (AMD EPYC)."]}